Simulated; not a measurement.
{"formula": "Zr3Co6Si5", "space_group": "Pmmn", "property": "Bader charges", "method": {"name": "r²SCAN, with Bader's analysis of the density", "program": "our DFT code", "known_error": "In our tests on over 100 crystals, our DFT code's and VASP's mean charges of an element differed by 0.01 e in the median, and by about 0.3 e at most, in perchlorates, where our DFT code's match a calculation with all the electrons."}, "notes": ["Sites are numbered by element in the order of the structure's list, and are given only where an element's atoms differ by 0.05 e or more.", "A Bader charge is not an oxidation state: in a salt it's usually smaller, and in an alloy it also counts how the atoms share the space.", "Our own script averages the atoms' charges, and gives any maximum of the density on a bond between two like atoms of a non-metal or metalloid to those atoms.", "Electrons between the atoms, as in an electride, count as an atom's unless the density has a maximum there.", "The remaining notes are on the crystal's structure and ground state.", "r²SCAN puts the magnetic metals Cr, Fe and Co too low in energy beside many of their compounds, so one that has been made can seem unstable, most of all where that element is among its competing phases.", "r²SCAN can give a metal moments that are too large, or that the real one lacks, and can choose the wrong order."], "structure": {"origin_choice": 2, "cell": {"a": 3.799, "b": 11.479, "c": 8.504}, "sites": [["Zr", "2a", 0.25, 0.25, 0.2489], ["Zr", "4e", 0.25, 0.5604, 0.256], ["Co", "2b", 0.25, 0.75, 0.0728], ["Co", "2b", 0.25, 0.75, 0.4775], ["Co", "4e", 0.25, 0.087, 0.5095], ["Co", "4e", 0.25, 0.5651, 0.9156], ["Si", "2a", 0.25, 0.25, 0.6869], ["Si", "4e", 0.25, 0.1302, 0.9704], ["Si", "4e", 0.25, 0.5918, 0.6414]], "relaxed_in": "r²SCAN", "starting_structure": "a calculated one from the Alexandria database"}, "values": {"mean_charges_e": {"Zr": 1.66, "Co": -0.59, "Si": -0.3}, "charges_of_unlike_sites_e": {"Co1": -0.39, "Co2": -0.5, "Co3": -0.63, "Co4": -0.68, "Si1": -0.28, "Si2": -0.22, "Si3": -0.38}, "mean_basin_volumes_Å3": {"Zr": 12.7, "Co": 12.9, "Si": 14.0}}, "ground_state": {"method": "r²SCAN", "program": "our DFT code", "energy_above_hull_meV_per_atom": 28, "magnetic_order": "ferrimagnetic"}, "run_times": {"this_property": ["Our DFT code, r²SCAN single point with Bader charges (28 atoms, 216 k-points, spin-polarised): 2.9 min on 16 vCPUs (AMD EPYC)."]}}